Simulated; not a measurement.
{"formula": "BaMgO2", "space_group": "Cmcm", "property": "point defect", "of": {"defect": "Cl on O's site", "site": ["O", "4c", 0, 0.6887, 0.25]}, "method": {"name": "HSE06 supercell at one k-point, with the atoms held where r²SCAN left them after a search in PBEsol, and corrected for its size", "program": "VASP 6.6.1, with our DFT code for the band gap and the permittivities, and pydefect 0.10.1 for the correction"}, "notes": ["Only the nearest neighbours are listed, so longer bonds may be left out.", "The remaining notes are on the crystal's structure and ground state.", "The gap in r²SCAN is typically 20 to 30% too narrow, by our tests."], "caution": "Some of these results are doubtful; see the notes after them.", "values": {"host_band_gap_eV": 4.68, "stable_charges": [1, 0], "transition_levels": [{"charges": "+1/0", "above_valence_band_eV": 4.65, "below_conduction_band_eV": 0.03, "kind": "shallow donor"}]}, "structure": {"cell": {"a": 3.484, "b": 12.075, "c": 5.985}, "sites": [["Ba", "4c", 0, 0.3717, 0.25], ["Mg", "4c", 0, 0.1039, 0.25], ["O", "4a", 0, 0, 0], ["O", "4c", 0, 0.6887, 0.25]], "relaxed_in": "r²SCAN", "starting_structure": "a calculated one from the Open Quantum Materials Database"}, "ground_state": {"method": "r²SCAN", "program": "our DFT code", "energy_above_hull_meV_per_atom": 72, "magnetic_order": "none"}, "notes_on_the_results": {"notes": ["Charges from +1 to −1 were calculated, in a supercell of 48 atoms whose images lie 10.0 Å apart. There, at one mean-value k-point, away from Γ, VASP relaxed ten defect structures with PBEsol, and then, with r²SCAN, the best at each charge that the defect held. A relaxation stops, often at its first step in the second functional, once it is predicted to gain under 4 meV more in the first or 8 meV in the second, and that gain is counted. One that runs out of steps may have up to 50 meV left. The size correction (after Kumagai and Oba) uses a static permittivity of 13 to 21 by axis. Of two sites it is on the one that is lowest at a charge of +1, by 0.91 eV in PBEsol. Its other charges were started only there, and on another site its levels may differ.", "VASP then ran HSE06 on two of the defect's structures and on the perfect cell, with the atoms held. Those are the states that were stable in r²SCAN or might become so, and the hybrid hasn't tested any other charge. The valence-band top is the perfect cell's highest level, moved by r²SCAN's step from its k-point to the true top, and the gap of 4.7 eV is HSE06's by our DFT code.", "As the Fermi level rises through the gap, the defect's charge goes from +1 to 0. (+1/0) is shallow: no deeper state of its electron was found, and a hydrogen-like model with a calculated band mass of 0.53 free-electron masses binds it by roughly 0.03 eV. No negative state was found to be stable in the gap.", "Counting from the valence-band top, the study from r²SCAN's energies, in the same gap, has (+1/0) shallow, about 0.03 eV from the conduction-band bottom by a hydrogen-like model.", "At a charge of +1, it has 2 Mg at 2.40 Å and 4 Ba at 3.01 to 3.18 Å, where O had 2 Mg at 2.02 Å and 4 Ba at 2.81 to 3.08 Å.", "In HSE06 some of the charge is in a band at a charge of 0, so that state is left out.", "At a charge of −1 the extra electrons spread widely from each of the search's usual starting structures that settled in PBEsol, whose conduction band lies too low. So three distorted starting structures were relaxed again at a k-point where that band lies 0.92 eV higher. None gave a settled structure with those electrons localised in the gap. A DX centre isn't ruled out.", "These further numbers aren't settled. A state at a charge of 0 isn't counted, since some of the charge is in a band. If it is counted, then by HSE06's own states, at +1 and 0, (+1/0) lies 0.20 eV below the conduction-band bottom. The energy of so spread an electron depends on the cell. At its one k-point, the perfect crystal's lowest empty level lies 0.14 eV above the conduction-band bottom, and the electron gains up to 0.17 eV by exchange with itself.", "A shallow level's depth isn't the hybrid's own, since the model takes its mass and permittivity from the study in r²SCAN. HSE06 often makes so wide a gap too narrow, by a few tenths of an eV or, in the widest, by over 2 eV, so levels may lie further from one edge or both than is given, and one just inside the true gap may be missed.", "The remaining notes are on the crystal's structure and ground state.", "The crystal's relaxation began in space group Pnma with 16 atoms in the primitive cell, and ended within 0.03 Å of the higher symmetry of space group Cmcm.", "Another structure of this formula, one from the Materials Project in space group P3_121, lies 17 meV per atom below the crystal."], "on_the_method": {"known_error": "Twenty donors' levels were 0.13 eV from measured ones on average, but the eight deeper than 0.1 eV were 0.3 off and the worst 1.2."}}, "run_times": {"this_property": ["Our DFT code, r²SCAN single point (8 atoms, 80 k-points): 7 s on 4 vCPUs (Intel Xeon).", "Our DFT code, HSE06 single point with band energies (8 atoms, 48 k-points, bands at 1 k-point): 15 s on 16 vCPUs (Intel Xeon).", "Our DFT code, r²SCAN single point with band energies (8 atoms, 162 k-points, bands at 4 k-points): 9 s on 4 vCPUs (Intel Xeon).", "Our DFT code, r²SCAN DFPT Γ-point phonons, permittivity and Born charges with their ground state (8 atoms, 80 k-points, further k-points of its own for the field's response): 12 s on 16 vCPUs (AMD EPYC).", "pydefect, finite-size charge corrections, 10 runs: 1 to 2 s each on 4 vCPUs (AMD EPYC), summing to 16 s.", "Its runs, timed or not, include those on the perfect crystal, and the semilocal search for the defect's structures."]}}